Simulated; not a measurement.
{"formula": "Ba4SrB3N6", "space_group": "Im-3m", "property": "relaxed structure and formation energy", "method": {"name": "r²SCAN", "program": "dft", "known_error": "On compounds other than oxides and halides in our tests, it missed measured formation enthalpies by 0.06 eV per atom and volumes by 1.6% on average. Its competing phases and elements may have used one too. Put on one zero, their energies agreed within 0.13 meV per atom in nine of ten, but about one magnetic run in fifty ended in another state."}, "notes": ["A learned potential took the relaxation's first steps, and DFT finished it. No distortion of lower symmetry was looked for, except any that an order of spins or orbitals brings, so the crystal may be unstable against one.", "The hull is built from a list of measured and predicted phases of these elements, in the same method. Most of those were relaxed by a learned potential and then loosely by DFT, which in a few left the potential's cell as it was.", "The states at the Fermi level are averaged over about 0.1 eV.", "The formation energy is relative to bcc Ba, fcc Sr (ferromagnetic in r²SCAN, unlike the real metal; the moments lower that metal by about 8 meV per Sr atom), α-rhombohedral B and N₂ molecules.", "Our list of phases has no other structure of this formula, so none was compared."], "values": {"formation_energy_eV_per_atom": -1.149, "energy_above_hull_meV_per_atom": 47, "cohesive_energy_eV_per_atom": 5.24, "band_gap_eV": 0.0, "states_at_fermi_level_per_eV_per_atom": 0.67, "unenhanced_sommerfeld_coefficient_mJ_per_K2_per_mol_of_atoms": 1.58, "density_g_per_cm3": 4.88, "volume_Å3_per_atom": 18.31, "magnetic_order": "none", "dimensions_of_bonding": 3, "is_polar": false, "nearest_neighbours_Å": {"B–N": 1.36, "Sr–N": 2.65, "Ba–N": 2.9}, "neighbours": {"Ba": "6 N at 2.90 Å [BaN₆ octahedron, angles 80 to 100°]", "Sr": "6 N at 2.65 Å [SrN₆ octahedron]", "B": "2 N at 1.36 Å (180° apart)", "N": "1 B at 1.36 Å, 1 Sr at 2.65 Å and 4 Ba at 2.90 Å"}, "shortest_distances_of_other_pairs_Å": {"Ba–Sr": 3.47}, "lowest_mixture_of_other_formulas": [{"formula": "Ba8SrB6N12", "space_group": "Pm-3m", "share_of_atoms": 0.844, "formation_energy_eV_per_atom": -1.234, "structure_is_from": "the Materials Project"}, {"formula": "Sr3B2N4", "space_group": "P2_12_12_1", "share_of_atoms": 0.12, "formation_energy_eV_per_atom": -1.288, "structure_is_from": "OQMD"}, {"formula": "Ba", "share_of_atoms": 0.036}], "energy_above_that_mixture_meV_per_atom": 47}, "structure": {"cell": {"a": 8.004}, "sites": [["Ba", "8c", 0.25, 0.25, 0.25], ["Sr", "2a", 0, 0, 0], ["B", "6b", 0, 0.5, 0.5], ["N", "12e", 0.3307, 0, 0]], "relaxed_in": "r²SCAN", "before_relaxation": {"source": "a guess, made by putting other elements into another crystal's structure, and relaxing or resizing it with learned potentials", "space_group": "Im-3m", "cell": {"a": 8}, "sites": [["Ba", "8c", 0.25, 0.25, 0.25], ["Sr", "2a", 0, 0, 0], ["B", "6b", 0, 0.5, 0.5], ["N", "12e", 0.3304, 0, 0]]}}, "notes_on_the_results": {"notes": ["Through its 6 N, Ba shares faces with 2 Sr, edges with 6 Ba, and corners with 6 Ba (Ba–N–Ba 154°). Through its 6 N, Sr shares faces with 8 Ba. That count leaves out B.", "The relaxed crystal is itself among the listed phases, one built by analogy with a form of NaBa₄B₃N₆.", "No moments survive from a start with parallel spins.", "Its Fermi level lies about 0.3 eV above a gap of about 2.8 eV, with 1 electron between them for every 14 atoms."]}, "run_times": {"relaxation_and_ground_state": ["The learned potential PET-MAD, first guess at the structure, which DFT may not use (14 atoms): 9 s on 4 vCPUs (AMD EPYC).", "r²SCAN single point, 4 runs (14 atoms): from 7 s (5×5×5 k-mesh, light settings) to 13 s (7×7×7 k-mesh) on 4 vCPUs (AMD EPYC), summing to 39 s.", "r²SCAN relaxation (14 atoms, 6×6×6 k-mesh, 4 steps): 9 s on 16 vCPUs (AMD EPYC).", "r²SCAN single point with band energies (14 atoms, 6×6×6 k-mesh, bands at 50 k-points): 10 s on 16 vCPUs (AMD EPYC).", "Together these used 8.3 vCPU-minutes."]}}